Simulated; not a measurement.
{"formula": "Al2Se2S", "space_group": "C2/m", "property": "one free layer's structure and bands, and the energy to peel it off the crystal", "method": {"name": "r²SCAN+rVV10, with HSE06 for the gap that is marked so", "program": "dft", "known_error": "In our tests its exfoliation energies lay within the wide scatter of measurements for three crystals and 35% under the one measurement for a fourth, the gaps of 11 monolayers were on average a fifth narrower than tunnelling spectra give on a substrate (which itself narrows them), and the ionisation energies of three dichalcogenides were within 0.15 eV of the usual values on a substrate, so that with the narrow gaps their affinities came out 0.4 to 0.6 eV too large, while wide-gap BN's ionisation energy was 1.5 eV too small. Those tests were all without HSE06."}, "notes": ["X lies along the layer's a, and Y along its b.", "Here k is in the reciprocal vectors of the layer's cell.", "The layer's values leave out spin–orbit coupling.", "The shortest contact between the crystal's layers is Se–Se.", "The layer was relaxed with about 14 Å of vacuum between its images, keeping its symmetry, and wasn't tested for distortions or unstable vibrations. Its cell is converged to about 0.3% by its stress, with any steps made between relaxations in fixed cells.", "The space group and the ground state are the bulk crystal's, as are the sizes of the errors in the later notes, though their warnings about the method hold for the layer too.", "The remaining notes are on the crystal's structure and ground state.", "The gap in r²SCAN+rVV10 is typically 20 to 30% too narrow, by our tests."], "caution": "Some of these results are doubtful; see the notes after them.", "structure": {"free_layer": {"layer_group_in_its_standard_setting": "p2_1/m11", "cell": {"a": 3.666, "b": 6.293, "gamma": 90.0}, "columns": ["element", "x", "y", "height_Å"], "atoms": [["Al", 0.25, 0.9041, -2.493], ["Al", 0.75, 0.4816, -1.635], ["Al", 0.25, 0.5184, 1.635], ["Al", 0.75, 0.0959, 2.493], ["Se", 0.75, 0.7447, -3.618], ["Se", 0.25, 0.2736, -2.696], ["Se", 0.75, 0.7264, 2.696], ["Se", 0.25, 0.2553, 3.618], ["S", 0.25, 0.6967, -0.602], ["S", 0.75, 0.3033, 0.602]], "relaxed_in": "r²SCAN+rVV10"}, "bulk_crystal": {"cell": {"a": 19.675, "b": 3.666, "c": 6.293, "beta": 89.26}, "sites": [["Al", "4i", 0.1229, 0, 0.4085], ["Al", "4i", 0.333, 0, 0.0154], ["Se", "4i", 0.1133, 0, 0.7786], ["Se", "4i", 0.4343, 0, 0.7489], ["S", "4i", 0.2192, 0, 0.1977]], "relaxed_in": "r²SCAN+rVV10", "starting_structure": "a calculated one from the Alexandria database"}}, "values": {"exfoliation_energy_meV_per_Å2": 15.7, "exfoliation_energy_meV_per_atom": 36, "layer_band_gap_eV": 2.59, "layer_gap_is_direct": false, "layer_least_direct_gap_eV": 2.72, "layer_valence_top_at": "a point near k = (0.17, 0.5)", "layer_conduction_bottom_at": "a point 0.6 of the way from Γ to Y", "layer_band_gap_hse06_eV": 3.06, "layer_ionisation_energy_eV": 6.55, "layer_electron_affinity_eV": 3.96, "layer_magnetic_order": "none", "layer_thickness_between_outermost_nuclei_Å": 7.24, "layer_strain_when_freed_percent": 0.0, "layer_spacing_in_the_crystal_Å": 9.84, "shortest_contact_between_layers_Å": 3.98}, "ground_state": {"method": "r²SCAN+rVV10", "program": "dft", "energy_above_hull_meV_per_atom": 58, "magnetic_order": "none"}, "notes_on_the_results": {"notes": ["Where the edges lie is less sure than the gap, since other valleys may come close.", "In HSE06, by the DFT code, at the same positions and without spin–orbit coupling, the layer's gap is 3.06 eV, direct or nearly so. The crystal's gap in HSE06 is 2.83 eV."]}, "run_times": {"this_property": ["r²SCAN+rVV10 single point, 8 runs (10 atoms): from 13 s to 22 s (both of those: 28 k-points, cell with vacuum) on 4 vCPUs (Intel Xeon), summing to 2.2 min.", "r²SCAN+rVV10 relaxation in a fixed cell, 3 runs (10 atoms, 28 k-points, cell with vacuum, 5 steps): 10 to 11 s each on 16 vCPUs (Intel Xeon), summing to 32 s.", "r²SCAN+rVV10 single point with band energies, 2 runs (10 atoms, 28 k-points, cell with vacuum): 9 s (bands at 61 k-points) and 18 s (bands at 54 k-points) on 16 vCPUs (Intel Xeon).", "HSE06 single point with band energies (10 atoms, 24 k-points, bands at 6 k-points, cell with vacuum): 22 s on 32 vCPUs (Intel Xeon).", "HSE06 single point with band energies (10 atoms, 64 k-points, bands at 4 k-points): 17 s on 16 vCPUs (Intel Xeon).", "Together these used 41 vCPU-minutes."]}}